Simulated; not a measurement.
{"formula": "Co2PdP", "space_group": "Cmcm", "property": "relaxed structure and formation energy", "method": {"name": "r²SCAN", "program": "dft", "known_error": "On magnetic metals in our tests, it missed measured formation enthalpies by 0.08 eV per atom and volumes by 2% on average. Its competing phases and elements may have used any of our builds. Put on one zero, their energies agreed within 0.13 meV per atom in nine of ten, but about one magnetic run in fifty ended in another state."}, "notes": ["A learned potential took the relaxation's first steps, and DFT finished it. No distortion of lower symmetry was looked for, except any that an order of spins or orbitals brings, so the crystal may be unstable against one.", "The hull is built from a list of measured and predicted phases of these elements, in the same method. Most of those were relaxed by a learned potential and then loosely by DFT, which in a few left the potential's cell as it was.", "In our tests the cohesive energies of 22 transition metals missed by 0.4 eV per atom on average, and a compound carries its elements' errors in proportion.", "The states at the Fermi level are averaged over about 0.1 eV.", "Our list of phases has no other structure of this formula, so none was compared.", "r²SCAN puts the magnetic metals Cr, Fe and Co too low in energy beside many of their compounds, so one that has been made can seem unstable, most of all where that element is among its competing phases. In our tests, the formation energies of CoSb, Co₂P, Zr₂Co, HfCo₂, FeGe, FeSi and Cr₃Si lay about 0.1 to 0.2 eV per atom above measured ones, but those of Pt's alloys with Cr or Fe (CrPt₃, FePt, FePt₃ and Fe₃Pt) lay about as far below.", "r²SCAN can give a metal moments that are too large, or that the real one lacks, and can choose the wrong order."], "values": {"formation_energy_eV_per_atom": -0.309, "energy_above_hull_meV_per_atom": 104, "cohesive_energy_eV_per_atom": 4.54, "band_gap_eV": 0.0, "states_at_fermi_level_per_eV_per_atom": 0.46, "unenhanced_sommerfeld_coefficient_mJ_per_K2_per_mol_of_atoms": 1.09, "density_g_per_cm3": 8.94, "volume_Å3_per_atom": 11.86, "magnetic_order": "ferromagnetic", "kind_of_order_is_decided_in_this_method": true, "net_moment_μB_per_formula_unit": 2.26, "dimensions_of_bonding": 3, "is_polar": false, "nearest_neighbours_Å": {"Co–P": 2.22, "Pd–P": 2.37}, "neighbours": {"Co": "3 P (1 at 2.22 and 2 at 2.26 Å), 4 Co (1 at 2.47, 1 at 2.55 and 2 at 2.60 Å) and 5 Pd (2 at 2.72, 2 at 2.75 and 1 at 2.81 Å)", "Pd": "3 P (1 at 2.37 and 2 at 2.57 Å) and 10 Co (4 at 2.72, 4 at 2.75 and 2 at 2.81 Å)", "P": "6 Co (2 at 2.22 and 4 at 2.26 Å) and 3 Pd (1 at 2.37 and 2 at 2.57 Å)"}, "shortest_distances_of_other_pairs_Å": {"Pd–Pd": 3.3}, "lowest_mixture_of_other_formulas": [{"formula": "CoPdP", "space_group": "P4/nmm", "share_of_atoms": 0.75, "formation_energy_eV_per_atom": -0.55, "structure_is_from": "the Materials Project"}, {"formula": "Co", "share_of_atoms": 0.25}], "energy_above_that_mixture_meV_per_atom": 104}, "structure": {"cell": {"a": 3.552, "b": 8.455, "c": 6.317}, "sites": [["Co", "8f", 0, 0.145, 0.0546], ["Pd", "4c", 0, 0.444, 0.25], ["P", "4c", 0, 0.7237, 0.25]], "relaxed_in": "r²SCAN", "before_relaxation": {"source": "a guess, made by putting other elements into another crystal's structure, and relaxing or resizing it with learned potentials", "space_group": "Cmcm", "cell": {"a": 3.536, "b": 8.412, "c": 6.416}, "sites": [["Co", "8f", 0, 0.1433, 0.0567], ["Pd", "4c", 0, 0.4438, 0.25], ["P", "4c", 0, 0.7271, 0.25]]}}, "notes_on_the_results": {"notes": ["Through its 3 P, Co shares edges with 3 Co and 1 Pd, and corners with 9 Co (Co–P–Co 103 to 146°) and 7 Pd. Through its 3 P, Pd shares edges with 2 Co, and corners with 14 Co and 6 Pd (Pd–P–Pd 87 to 136°).", "The formation energy is relative to ferromagnetic fcc Co (lower in r²SCAN than its usual form), fcc Pd (ferromagnetic in r²SCAN, unlike the real metal; the moments lower that metal by about 10 meV per Pd atom) and black P (measured enthalpies usually start from red P or else from white P, which lies higher).", "The relaxed crystal is itself among the listed phases, one built by analogy with a form of Ni₂PdP."]}, "run_times": {"relaxation_and_ground_state": ["The learned potential PET-OMat, first guess at the structure, which DFT may not use (8 atoms): 10 s on 4 vCPUs (AMD EPYC).", "r²SCAN single point, 4 runs (8 atoms): from 9 s (480 k-points, light settings) to 22 s (480 k-points, spin-polarised, light settings) on 4 vCPUs (AMD EPYC), summing to 58 s.", "r²SCAN single point, 15 runs (spin-polarised): from 7 s (16 atoms, 240 k-points, light settings) to 91 s (32 atoms, 288 k-points) on 16 vCPUs, summing to 5.6 min.", "r²SCAN relaxation, 4 runs (spin-polarised): from 19 s (8 atoms, 480 k-points, 7 steps) to 41 s (16 atoms, 192 k-points, 7 steps) on 16 vCPUs, summing to 2.0 min.", "r²SCAN single point (8 atoms, 480 k-points, spin-polarised, light settings): 2.2 min on 4 vCPUs (AMD EPYC).", "r²SCAN single point with band energies (8 atoms, 1,152 k-points, bands at 396 k-points, spin-polarised): 23 s on 16 vCPUs (AMD EPYC).", "Together these used 2.4 vCPU-hours."]}}